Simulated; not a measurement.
{"material": "amorphous La₀.₉Hf₀.₁O₁.₅₅ on SiGe", "family": "amorphous insulators on silicon, germanium and other cubic channels", "design": {"channel": "SiGe", "host": "La", "guest": "Hf", "share": 0.1, "nitrogen": 0}, "what": "one periodic stack of amorphous La₀.₉Hf₀.₁O₁.₅₅ and SiGe(001), with two interfaces", "formula": "Hf4La36Ge44O78Si44", "method": "A stack is periodic, with two abrupt interfaces on SiGe(001), and has no native oxide, interlayer, hydrogen or fixed charge. The insulator has just enough extra anions to take the electrons of the faces' cut bonds. The channel is an unstrained, ordered cell of eight atoms, and not a random alloy. The insulator was melted and quenched between the faces by the learned potential PET-MAD, with every mass set to 25 u, under restraints that keep the channel whole, its back bonds free of anions, the anions apart and the film unpolarised. Then r²SCAN relaxed it for up to about eight steps at one k-point, with the channel's inner planes held, and lined up the two sides by the potentials at their atoms. The insulator's edges are medians over 6 cells of the glass alone, which PET-MAD quenched and r²SCAN relaxed. They are from PBE0 with 1/ε∞ of exact exchange, in one snapshot of PET-MAD's zero-point and 300 K vibrations. The channel's edges are HSE06's at r²SCAN's lattice, with the valence edge raised as spin–orbit coupling raises r²SCAN's. The code is our DFT code, but for the channel's lattice and spin–orbit shift and the glass's ε∞, which are VASP's.", "check_against_measurements": {"summary": "This method failed its check, against internal photoemission from one group on 12 channels and photoemission from seven groups on silicon. Between channels, a change in the insulator's conduction edge over the channel's valence edge was 0.68 eV off (root mean square), where 0.5 was allowed and predicting no change gives 0.70. A change of insulator was 0.69 eV off for electrons, against 0.64, and 0.87 for holes, against 0.92. Without silica, both were about twice as far off as predicting no change. Against internal photoemission, the conduction edges of insulators other than silica lay 0.5 eV too low on silicon, on average, and 0.5 eV too high on germanium. Barriers for holes were 0.7 eV too high on average, and Al₂O₃'s and HfO₂'s on silicon 0.9 to 2.3 eV too high. Nine of the alloy channels weren't compared, SiGe among them. The channel's gap, which the barrier for electrons subtracts, is unchecked, as are the density, the permittivity and the bonds.", "properties": {}}, "caveats": ["The potential feels no long-range field, and it sets where the ions near the interface end up, and so the interface's dipole. Melting eight pairs again in r²SCAN moved their mean barriers by up to 0.7 eV, and the standard errors leave that out.", "A stack has a gap if r²SCAN gives it over 0.3 eV at its one k-point. The others are averaged in, and the mean is unsound if they are the majority.", "By our own rule, a cell is partly crystallised if its cations' strongest Bragg peak is over half a perfect crystal's. Glassy ones have 0.15 to 0.4 of it, and some lie between.", "The hybrid's gaps of these glasses can miss those of real films by about 2 eV either way. Silica's is 9.9 eV against a measured 8.9 (Afanas'ev and Stesmans, 2000)."], "this_stack": {"electron_barrier_ev": 1.99, "hole_barrier_ev": 2.287, "r2scan_gap_at_one_k_point_ev": 0.154}, "mean_of_all_stacks": {"electron_barrier_ev": 2.165, "hole_barrier_ev": 2.112, "percent_with_a_gap": 80.0}, "partly_crystallised": false, "strongest_bragg_peak_of_the_cations": 0.364, "mean_atom_of_the_channel_faces": {"bonds_to_insulator_anions": 2.0, "bonds_to_insulator_cations": 0.0, "bonds_along_the_face": 0.0, "share_with_under_four_bonds": 0.062}, "largest_force_left_ev_angstrom": 0.239, "quench_ps": 14.4, "structure_from_learned_potential": {"lattice_angstrom": [[11.106, 0.0, 0.0], [0.0, 11.106, 0.0], [0.0, 0.0, 32.091]], "sites_fractional": [["Si", 0.978, 0.9639, 0.429], ["Ge", 0.2713, 0.28, 0.4255], ["Si", 0.9965, 0.4663, 0.4342], ["Ge", 0.2589, 0.7495, 0.4443], ["Si", 0.4702, 0.9758, 0.4433], ["Ge", 0.7864, 0.2543, 0.429], ["Si", 0.4983, 0.4771, 0.4335], ["Ge", 0.7616, 0.7576, 0.431], ["Si", 0.1253, 0.3811, 0.3838], ["Ge", 0.3842, 0.1162, 0.3923], ["Si", 0.1296, 0.8585, 0.3918], ["Ge", 0.3867, 0.6308, 0.394], ["Si", 0.6301, 0.3676, 0.3895], ["Ge", 0.893, 0.1157, 0.3851], ["Si", 0.6128, 0.8777, 0.3933], ["Ge", 0.8876, 0.6153, 0.3917], ["Si", 0.0067, 0.25, 0.3438], ["Ge", 0.2445, 0.9988, 0.3485], ["Si", 0.0041, 0.7456, 0.3469], ["Ge", 0.2554, 0.5121, 0.3464], ["Si", 0.5044, 0.2451, 0.3471], ["Ge", 0.742, 0.9999, 0.3475], ["Si", 0.5043, 0.7508, 0.3472], ["Ge", 0.7487, 0.5015, 0.3472], ["Si", 0.1223, 0.125, 0.3028], ["Ge", 0.3778, 0.375, 0.3028], ["Si", 0.1223, 0.625, 0.3028], ["Ge", 0.3778, 0.875, 0.3028], ["Si", 0.6223, 0.125, 0.3028], ["Ge", 0.8778, 0.375, 0.3028], ["Si", 0.6223, 0.625, 0.3028], ["Ge", 0.8778, 0.875, 0.3028], ["Si", 0.0027, 0.0, 0.2596], ["Ge", 0.2472, 0.25, 0.2596], ["Si", 0.0027, 0.5, 0.2596], ["Ge", 0.2472, 0.75, 0.2596], ["Si", 0.5027, 0.0, 0.2596], ["Ge", 0.7472, 0.25, 0.2596], ["Si", 0.5027, 0.5, 0.2596], ["Ge", 0.7472, 0.75, 0.2596], ["Si", 0.1223, 0.375, 0.2163], ["Ge", 0.3778, 0.125, 0.2163], ["Si", 0.1223, 0.875, 0.2163], ["Ge", 0.3778, 0.625, 0.2163], ["Si", 0.6223, 0.375, 0.2163], ["Ge", 0.8778, 0.125, 0.2163], ["Si", 0.6223, 0.875, 0.2163], ["Ge", 0.8778, 0.625, 0.2163], ["Si", 0.0027, 0.25, 0.173], ["Ge", 0.2472, 0.0, 0.173], ["Si", 0.0027, 0.75, 0.173], ["Ge", 0.2472, 0.5, 0.173], ["Si", 0.5027, 0.25, 0.173], ["Ge", 0.7472, 0.0, 0.173], ["Si", 0.5027, 0.75, 0.173], ["Ge", 0.7472, 0.5, 0.173], ["Si", 0.1223, 0.125, 0.1298], ["Ge", 0.3778, 0.375, 0.1298], ["Si", 0.1223, 0.625, 0.1298], ["Ge", 0.3778, 0.875, 0.1298], ["Si", 0.6223, 0.125, 0.1298], ["Ge", 0.8778, 0.375, 0.1298], ["Si", 0.6223, 0.625, 0.1298], ["Ge", 0.8778, 0.875, 0.1298], ["Si", 0.0052, 0.998, 0.0855], ["Ge", 0.2511, 0.2443, 0.0835], ["Si", 0.0095, 0.4942, 0.0878], ["Ge", 0.2478, 0.7475, 0.0865], ["Si", 0.5068, 0.9959, 0.0867], ["Ge", 0.744, 0.252, 0.0865], ["Si", 0.5002, 0.5024, 0.0852], ["Ge", 0.7458, 0.7495, 0.0839], ["Si", 0.1239, 0.3737, 0.0413], ["Ge", 0.3877, 0.1123, 0.0405], ["Si", 0.1184, 0.8663, 0.0408], ["Ge", 0.3958, 0.6485, 0.0428], ["Si", 0.6157, 0.3714, 0.0406], ["Ge", 0.8815, 0.1296, 0.0459], ["Si", 0.6176, 0.877, 0.0391], ["Ge", 0.8889, 0.62, 0.0456], ["Si", 0.9787, 0.2668, 0.0008], ["Ge", 0.2678, 0.9668, 0.9974], ["Si", 0.0215, 0.7174, 0.9981], ["Ge", 0.248, 0.5231, 0.0054], ["Si", 0.5245, 0.2165, 0.995], ["Ge", 0.7451, 0.0223, 0.0005], ["Si", 0.5, 0.8053, 0.9812], ["Ge", 0.7769, 0.4811, 0.0025], ["La", 0.008, 0.6105, 0.721], ["O", 0.5596, 0.1854, 0.8038], ["La", 0.6155, 0.807, 0.7276], ["La", 0.4696, 0.9859, 0.5636], ["O", 0.2969, 0.2679, 0.759], ["O", 0.0982, 0.5707, 0.5669], ["La", 0.1047, 0.1479, 0.5175], ["La", 0.8523, 0.7441, 0.8122], ["La", 0.1133, 0.2842, 0.7181], ["O", 0.321, 0.4169, 0.6113], ["O", 0.6343, 0.3294, 0.8937], ["O", 0.1807, 0.4926, 0.7407], ["O", 0.3693, 0.8755, 0.4539], ["O", 0.5842, 0.5609, 0.6203], ["O", 0.825, 0.1078, 0.6337], ["O", 0.4598, 0.5764, 0.8907], ["La", 0.7071, 0.0206, 0.8245], ["O", 0.9122, 0.1657, 0.5513], ["O", 0.3882, 0.275, 0.5414], ["O", 0.8334, 0.9064, 0.87], ["O", 0.8598, 0.8852, 0.4431], ["O", 0.7309, 0.9765, 0.7184], ["O", 0.222, 0.6174, 0.6628], ["O", 0.048, 0.3091, 0.7925], ["O", 0.1926, 0.7597, 0.7344], ["O", 0.4298, 0.7337, 0.6948], ["La", 0.5266, 0.6383, 0.8294], ["O", 0.6847, 0.3088, 0.6383], ["La", 0.5194, 0.3824, 0.7641], ["O", 0.3868, 0.3839, 0.4468], ["O", 0.4085, 0.6029, 0.5454], ["La", 0.0213, 0.0726, 0.6159], ["O", 0.2442, 0.9956, 0.7964], ["La", 0.0004, 0.7439, 0.595], ["O", 0.1625, 0.2343, 0.6441], ["La", 0.3996, 0.098, 0.763], ["La", 0.2184, 0.4329, 0.8098], ["O", 0.5833, 0.0727, 0.877], ["La", 0.8128, 0.2251, 0.9093], ["O", 0.8748, 0.3595, 0.9822], ["La", 0.97, 0.5666, 0.9032], ["O", 0.1972, 0.2711, 0.473], ["O", 0.5591, 0.8936, 0.9446], ["Hf", 0.7782, 0.2369, 0.5882], ["O", 0.6191, 0.8578, 0.5518], ["Hf", 0.3114, 0.6116, 0.7212], ["O", 0.4387, 0.1599, 0.623], ["O", 0.0224, 0.1027, 0.7329], ["O", 0.9906, 0.8945, 0.7891], ["Hf", 0.2921, 0.232, 0.5939], ["O", 0.2304, 0.0269, 0.9469], ["O", 0.9758, 0.4274, 0.6922], ["La", 0.2747, 0.6545, 0.9099], ["Hf", 0.5074, 0.2432, 0.8607], ["La", 0.2627, 0.4651, 0.522], ["O", 0.5465, 0.6764, 0.9652], ["La", 0.9373, 0.9238, 0.7162], ["O", 0.376, 0.855, 0.6125], ["La", 0.4104, 0.9685, 0.8988], ["O", 0.7378, 0.1761, 0.473], ["O", 0.6472, 0.1445, 0.9799], ["O", 0.2207, 0.0755, 0.5728], ["O", 0.3594, 0.6159, 0.7855], ["O", 0.9466, 0.7544, 0.9563], ["La", 0.0477, 0.1014, 0.8082], ["La", 0.1086, 0.4481, 0.6268], ["La", 0.7846, 0.5122, 0.6362], ["O", 0.0224, 0.1999, 0.9587], ["O", 0.9096, 0.3766, 0.6013], ["La", 0.0099, 0.9388, 0.9124], ["O", 0.4665, 0.9767, 0.7088], ["La", 0.2917, 0.8848, 0.6762], ["O", 0.1442, 0.3241, 0.5593], ["O", 0.9712, 0.5739, 0.8003], ["O", 0.7959, 0.6522, 0.8751], ["La", 0.6241, 0.6417, 0.5368], ["O", 0.5419, 0.2377, 0.7125], ["O", 0.7291, 0.7192, 0.4821], ["O", 0.367, 0.7977, 0.86], ["O", 0.164, 0.5055, 0.8776], ["O", 0.0165, 0.0225, 0.4721], ["O", 0.9407, 0.9206, 0.5656], ["O", 0.0714, 0.9041, 0.6537], ["O", 0.9361, 0.6487, 0.6523], ["La", 0.5366, 0.4702, 0.9427], ["O", 0.4407, 0.4866, 0.7078], ["La", 0.2002, 0.8033, 0.8077], ["O", 0.8297, 0.6135, 0.5701], ["La", 0.2049, 0.2315, 0.9218], ["O", 0.8192, 0.9822, 0.9535], ["O", 0.668, 0.5046, 0.7941], ["La", 0.6294, 0.1016, 0.6715], ["O", 0.4487, 0.2618, 0.9554], ["O", 0.0983, 0.7704, 0.8794], ["O", 0.7191, 0.3713, 0.5464], ["O", 0.1263, 0.6242, 0.9792], ["O", 0.0805, 0.1118, 0.8806], ["La", 0.858, 0.3962, 0.8122], ["La", 0.9226, 0.4579, 0.5343], ["O", 0.8258, 0.7405, 0.7362], ["La", 0.7901, 0.9821, 0.5227], ["O", 0.354, 0.8381, 0.9727], ["La", 0.3927, 0.6433, 0.6149], ["O", 0.5115, 0.0435, 0.4851], ["O", 0.6523, 0.1242, 0.5601], ["O", 0.0625, 0.5113, 0.4757], ["O", 0.5671, 0.4973, 0.477], ["O", 0.3497, 0.1667, 0.8762], ["O", 0.4269, 0.3834, 0.8311], ["O", 0.8356, 0.1794, 0.8355], ["O", 0.6309, 0.8198, 0.7993], ["La", 0.5721, 0.2718, 0.5077], ["O", 0.892, 0.3695, 0.4509], ["La", 0.7367, 0.7749, 0.9294], ["La", 0.4924, 0.3689, 0.6513], ["O", 0.3107, 0.4794, 0.9568], ["O", 0.9055, 0.386, 0.8816], ["O", 0.7532, 0.5462, 0.9528]]}, "structure_after_r2scan": {"lattice_angstrom": [[11.106, 0.0, 0.0], [0.0, 11.106, 0.0], [0.0, 0.0, 32.091]], "sites_fractional": [["Si", 0.9954, 0.9645, 0.4276], ["Ge", 0.2647, 0.2827, 0.429], ["Si", 0.9907, 0.468, 0.4351], ["Ge", 0.255, 0.7578, 0.4476], ["Si", 0.4705, 0.9801, 0.443], ["Ge", 0.7793, 0.2546, 0.4304], ["Si", 0.4923, 0.4808, 0.4342], ["Ge", 0.765, 0.7785, 0.4354], ["Si", 0.1231, 0.3827, 0.3848], ["Ge", 0.3781, 0.1204, 0.3933], ["Si", 0.1341, 0.8533, 0.3876], ["Ge", 0.3789, 0.633, 0.3936], ["Si", 0.6263, 0.3703, 0.3894], ["Ge", 0.8931, 0.1179, 0.3863], ["Si", 0.6156, 0.8837, 0.3932], ["Ge", 0.8803, 0.6216, 0.3946], ["Si", 0.0067, 0.2507, 0.3446], ["Ge", 0.2452, 0.999, 0.348], ["Si", 0.0008, 0.7433, 0.3469], ["Ge", 0.2543, 0.5105, 0.3466], ["Si", 0.5021, 0.2452, 0.3478], ["Ge", 0.7446, 0.0016, 0.3476], ["Si", 0.5041, 0.7512, 0.3485], ["Ge", 0.7487, 0.5027, 0.3481], ["Si", 0.1223, 0.125, 0.3028], ["Ge", 0.3778, 0.375, 0.3028], ["Si", 0.1223, 0.625, 0.3028], ["Ge", 0.3778, 0.875, 0.3028], ["Si", 0.6223, 0.125, 0.3028], ["Ge", 0.8778, 0.375, 0.3028], ["Si", 0.6223, 0.625, 0.3028], ["Ge", 0.8778, 0.875, 0.3028], ["Si", 0.0027, 0.0, 0.2596], ["Ge", 0.2472, 0.25, 0.2596], ["Si", 0.0027, 0.5, 0.2596], ["Ge", 0.2472, 0.75, 0.2596], ["Si", 0.5027, 0.0, 0.2596], ["Ge", 0.7472, 0.25, 0.2596], ["Si", 0.5027, 0.5, 0.2596], ["Ge", 0.7472, 0.75, 0.2596], ["Si", 0.1223, 0.375, 0.2163], ["Ge", 0.3778, 0.125, 0.2163], ["Si", 0.1223, 0.875, 0.2163], ["Ge", 0.3778, 0.625, 0.2163], ["Si", 0.6223, 0.375, 0.2163], ["Ge", 0.8778, 0.125, 0.2163], ["Si", 0.6223, 0.875, 0.2163], ["Ge", 0.8778, 0.625, 0.2163], ["Si", 0.0027, 0.25, 0.173], ["Ge", 0.2472, 0.0, 0.173], ["Si", 0.0027, 0.75, 0.173], ["Ge", 0.2472, 0.5, 0.173], ["Si", 0.5027, 0.25, 0.173], ["Ge", 0.7472, 0.0, 0.173], ["Si", 0.5027, 0.75, 0.173], ["Ge", 0.7472, 0.5, 0.173], ["Si", 0.1223, 0.125, 0.1298], ["Ge", 0.3778, 0.375, 0.1298], ["Si", 0.1223, 0.625, 0.1298], ["Ge", 0.3778, 0.875, 0.1298], ["Si", 0.6223, 0.125, 0.1298], ["Ge", 0.8778, 0.375, 0.1298], ["Si", 0.6223, 0.625, 0.1298], ["Ge", 0.8778, 0.875, 0.1298], ["Si", 0.0027, 0.0008, 0.0857], ["Ge", 0.2498, 0.2464, 0.0851], ["Si", 0.0045, 0.5004, 0.0897], ["Ge", 0.2465, 0.7508, 0.0857], ["Si", 0.505, 0.9964, 0.0857], ["Ge", 0.7444, 0.2527, 0.0871], ["Si", 0.4972, 0.5041, 0.0863], ["Ge", 0.7419, 0.7537, 0.0839], ["Si", 0.1225, 0.3812, 0.0456], ["Ge", 0.3839, 0.1183, 0.0414], ["Si", 0.117, 0.8745, 0.0399], ["Ge", 0.3991, 0.6522, 0.0425], ["Si", 0.6162, 0.3758, 0.0431], ["Ge", 0.884, 0.1357, 0.0454], ["Si", 0.6142, 0.8766, 0.036], ["Ge", 0.8882, 0.6283, 0.047], ["Si", 0.9802, 0.2838, 0.0035], ["Ge", 0.263, 0.982, 0.9961], ["Si", 0.0196, 0.7226, 0.9983], ["Ge", 0.2449, 0.5268, 0.0095], ["Si", 0.5236, 0.2246, 0.9983], ["Ge", 0.7451, 0.0297, 0.0006], ["Si", 0.4904, 0.8224, 0.9754], ["Ge", 0.7735, 0.4903, 0.0062], ["La", 0.0091, 0.6376, 0.7133], ["O", 0.5913, 0.223, 0.7971], ["La", 0.6075, 0.8202, 0.7305], ["La", 0.4394, 0.9947, 0.5676], ["O", 0.2613, 0.2466, 0.7703], ["O", 0.0824, 0.5717, 0.5656], ["La", 0.0762, 0.1517, 0.5168], ["La", 0.8395, 0.7554, 0.814], ["La", 0.102, 0.3057, 0.7217], ["O", 0.2982, 0.4249, 0.6102], ["O", 0.6367, 0.3299, 0.8918], ["O", 0.1718, 0.5097, 0.7468], ["O", 0.3727, 0.8757, 0.451], ["O", 0.5664, 0.567, 0.619], ["O", 0.8041, 0.1104, 0.6361], ["O", 0.4435, 0.5436, 0.8884], ["La", 0.7144, 0.0447, 0.8141], ["O", 0.8907, 0.1778, 0.5525], ["O", 0.3768, 0.2823, 0.5441], ["O", 0.8373, 0.9028, 0.8719], ["O", 0.878, 0.8944, 0.4468], ["O", 0.7189, 0.0066, 0.733], ["O", 0.2011, 0.6209, 0.6675], ["O", 0.0438, 0.333, 0.7967], ["O", 0.1895, 0.7776, 0.7366], ["O", 0.4195, 0.7438, 0.6948], ["La", 0.5326, 0.6458, 0.8344], ["O", 0.6674, 0.3148, 0.6411], ["La", 0.5482, 0.4081, 0.758], ["O", 0.3854, 0.3842, 0.4483], ["O", 0.3931, 0.6138, 0.5477], ["La", 0.0019, 0.0749, 0.6175], ["O", 0.2708, 0.9968, 0.816], ["La", 0.9774, 0.7443, 0.5868], ["O", 0.143, 0.2404, 0.6449], ["La", 0.4077, 0.1142, 0.7698], ["La", 0.2304, 0.4361, 0.8137], ["O", 0.5479, 0.0793, 0.858], ["La", 0.851, 0.2255, 0.908], ["O", 0.8708, 0.3705, 0.9858], ["La", 0.9904, 0.583, 0.8965], ["O", 0.1899, 0.2783, 0.4762], ["O", 0.5438, 0.9169, 0.9407], ["Hf", 0.7569, 0.24, 0.59], ["O", 0.5931, 0.8621, 0.5576], ["Hf", 0.3053, 0.6236, 0.7245], ["O", 0.4119, 0.1607, 0.624], ["O", 0.0179, 0.1268, 0.7396], ["O", 0.9957, 0.9136, 0.7939], ["Hf", 0.2671, 0.2369, 0.5943], ["O", 0.2337, 0.0451, 0.946], ["O", 0.9635, 0.4457, 0.6955], ["La", 0.294, 0.659, 0.9165], ["Hf", 0.5157, 0.2654, 0.8542], ["La", 0.249, 0.47, 0.5251], ["O", 0.5114, 0.6923, 0.9541], ["La", 0.9338, 0.9493, 0.7233], ["O", 0.3504, 0.8644, 0.6148], ["La", 0.3883, 0.9883, 0.8882], ["O", 0.7304, 0.1795, 0.4745], ["O", 0.6432, 0.1498, 0.9834], ["O", 0.1995, 0.0821, 0.5708], ["O", 0.3584, 0.6373, 0.786], ["O", 0.9457, 0.7579, 0.9562], ["La", 0.0734, 0.123, 0.8119], ["La", 0.088, 0.4538, 0.6273], ["La", 0.7665, 0.5208, 0.6345], ["O", 0.0371, 0.2321, 0.9611], ["O", 0.8898, 0.3802, 0.6033], ["La", 0.0148, 0.9437, 0.9131], ["O", 0.4569, 0.987, 0.7154], ["La", 0.2792, 0.9017, 0.6802], ["O", 0.1226, 0.3258, 0.5595], ["O", 0.9684, 0.5937, 0.8241], ["O", 0.7281, 0.6711, 0.8721], ["La", 0.6022, 0.6485, 0.5381], ["O", 0.5147, 0.2467, 0.7116], ["O", 0.7147, 0.7649, 0.4866], ["O", 0.3761, 0.7891, 0.8646], ["O", 0.1736, 0.4894, 0.8852], ["O", 0.0765, 0.0194, 0.4633], ["O", 0.918, 0.9292, 0.5645], ["O", 0.0577, 0.9221, 0.6613], ["O", 0.9288, 0.651, 0.6467], ["La", 0.5478, 0.4718, 0.9411], ["O", 0.4238, 0.4934, 0.7066], ["La", 0.2043, 0.8035, 0.8117], ["O", 0.812, 0.6132, 0.5667], ["La", 0.227, 0.2808, 0.9279], ["O", 0.8221, 0.9986, 0.9533], ["O", 0.6869, 0.5354, 0.7885], ["La", 0.6182, 0.1109, 0.6763], ["O", 0.4483, 0.2732, 0.9591], ["O", 0.1171, 0.7746, 0.8837], ["O", 0.6993, 0.3725, 0.5482], ["O", 0.1277, 0.6295, 0.9824], ["O", 0.0472, 0.1278, 0.8844], ["La", 0.857, 0.4063, 0.8145], ["La", 0.9079, 0.448, 0.5346], ["O", 0.8278, 0.7612, 0.7367], ["La", 0.7488, 0.977, 0.5253], ["O", 0.343, 0.8475, 0.976], ["La", 0.3729, 0.6533, 0.6183], ["O", 0.5113, 0.0426, 0.4859], ["O", 0.6284, 0.1297, 0.5628], ["O", 0.0535, 0.5133, 0.477], ["O", 0.5612, 0.5111, 0.4767], ["O", 0.3457, 0.2213, 0.8737], ["O", 0.4455, 0.4029, 0.8191], ["O", 0.8419, 0.191, 0.8353], ["O", 0.6252, 0.8322, 0.7988], ["La", 0.5557, 0.2736, 0.5087], ["O", 0.8865, 0.3699, 0.451], ["La", 0.7298, 0.7935, 0.9263], ["La", 0.4716, 0.3739, 0.649], ["O", 0.3045, 0.4709, 0.962], ["O", 0.9024, 0.4033, 0.884], ["O", 0.7355, 0.5626, 0.9593]]}, "definitions": "The barrier for holes is the channel's valence edge less the insulator's, and that for electrons is the insulator's conduction edge less the channel's. By our own rule, the glass's valence edge passes over one filled level for every 20 anions, which in oxides usually puts it 0.2 to 0.7 eV under the highest, and with nitrogen can put it further. Its conduction edge passes over up to as many empty levels that are spread over fewer than ten atoms.", "run_times": ["r²SCAN and HSE06 on the channel's crystal in our DFT code (8 atoms): 40 s on 16 vCPUs (AMD EPYC).", "melt, quench and vibrations of the glass with PET-MAD, 6 runs (92 atoms): 702 to 2,034 s each on 4 vCPUs (AMD EPYC, Intel Xeon).", "r²SCAN relaxation of the glass in our DFT code, 6 runs (92 atoms): 170 to 773 s each on 16 vCPUs (AMD EPYC, Intel Xeon).", "levels of the glass in our DFT code, once with HSE06 and twice with dielectric-dependent PBE0, 6 runs (92 atoms): 469 to 843 s each on 16 vCPUs (AMD EPYC, Intel Xeon).", "melt and quench of the insulator on the channel with PET-MAD, 10 runs (206 atoms): 368 to 1,151 s each on 16 vCPUs (AMD EPYC, Intel Xeon).", "r²SCAN relaxation of the stack in our DFT code, 10 runs (206 atoms): 172 to 682 s each on 16 vCPUs (AMD EPYC, Intel Xeon)."]}